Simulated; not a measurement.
{"formula": "AcBi3S6", "space_group": "P2_1/m", "property": "point defect", "of": {"defect": "S vacancy", "site": ["S", "2e", 0.0996, 0.25, 0.9259]}, "method": {"name": "HSE06 supercell at one k-point, with the atoms held where r²SCAN+rVV10 left them after a search in PBEsol, and corrected for its size", "program": "VASP 6.6.1, with our DFT code for the band gap and the permittivities, and pydefect 0.10.1 for the correction", "known_error": "Seven anion vacancies' levels were 0.5 eV from measured ones on average."}, "notes": ["The remaining notes are on the crystal's structure and ground state.", "Without spin–orbit coupling, the gap in r²SCAN+rVV10 of a compound of Pb, Bi or Po can be far wider than the real one, as it is in PbTe and Bi₂Te₃.", "With spin–orbit coupling a gap in r²SCAN+rVV10 is usually too narrow, so it needn't be nearer the real one than the gap without."], "caution": "Some of these results are doubtful; see the notes after them.", "structure": {"cell": {"a": 11.604, "b": 4.088, "c": 11.766, "beta": 107.63}, "sites": [["Bi", "2e", 0.0551, 0.25, 0.1645], ["Bi", "2e", 0.3445, 0.25, 0.9042], ["Bi", "2e", 0.814, 0.25, 0.5206], ["Ac", "2e", 0.4545, 0.25, 0.3059], ["S", "2e", 0.0256, 0.25, 0.3835], ["S", "2e", 0.0996, 0.25, 0.9259], ["S", "2e", 0.3816, 0.25, 0.5353], ["S", "2e", 0.5745, 0.25, 0.8969], ["S", "2e", 0.6994, 0.25, 0.2486], ["S", "2e", 0.7572, 0.25, 0.7247]], "relaxed_in": "r²SCAN+rVV10", "starting_structure": "a calculated one from the Open Quantum Materials Database"}, "values": {"host_band_gap_eV": 2.04, "stable_charges": [2, 0], "further_charges_may_be_stable": true, "transition_levels": [{"charges": "+2/0", "above_valence_band_eV": 1.18, "below_conduction_band_eV": 0.86}]}, "ground_state": {"method": "r²SCAN+rVV10", "program": "our DFT code", "energy_above_hull_meV_per_atom": 0, "magnetic_order": "none"}, "notes_on_the_results": {"notes": ["Charges from +2 to 0 were calculated, in a supercell of 60 atoms whose images lie 11.6 Å apart. There, at one mean-value k-point, away from Γ, VASP relaxed nine defect structures with PBEsol, and then, with r²SCAN+rVV10, the best at each charge that the defect held. A relaxation stops, often at its first step in the second functional, once it is predicted to gain under 4 meV more in the first or 8 meV in the second, and that gain is counted. One that runs out of steps may have up to 50 meV left. The size correction (after Kumagai and Oba) uses a static permittivity of 22 to 51 by axis. Of three sites it is on the one that is lowest at a charge of +2, by 0.41 and 0.42 eV in PBEsol. Its other charges were started only there, and on another site its levels may differ. Of the six sites that S has, only three were calculated.", "VASP then ran HSE06 on three of the defect's structures and on the perfect cell, with the atoms held. Those are the states that were stable in r²SCAN or might become so, and the hybrid hasn't tested any other charge. The valence-band top is the perfect cell's highest level, moved by r²SCAN's step from its k-point to the true top, and the gap of 2.0 eV is HSE06's by our DFT code. These values leave out spin–orbit coupling, which narrows the ground state's gap by 0.62 eV.", "As the Fermi level rises through the gap, the defect's charge seems to go from +2 to 0. (+2/0) lies 1.18 eV above the valence-band top and 0.86 eV below the conduction-band bottom. It takes more than one electron at once (negative U), and there the charge +1 lies 0.17 eV higher. No negative state was found to be stable in the gap.", "Counting from the valence-band top, the study from r²SCAN+rVV10's energies, in the same gap, has (+2/0) at 1.11 eV.", "At a charge of +2, its 4 nearest Bi (at first 2.72 to 3.00 Å away) move about 0.15 Å outwards. At a charge of 0, its 4 nearest Bi (at first 2.72 to 3.00 Å away) move by up to 0.3 Å inwards.", "No run was made at a negative charge, since the search stops where PBEsol shows no level of the defect's own for more electrons, so such a state isn't ruled out.", "The study in r²SCAN has these doubts, which the hybrid hasn't tested. With the Fermi level at the conduction-band bottom, Bi on S's site and a distant vacancy of Bi together cost 1.5 eV less, so there this vacancy may turn into such a pair. A separate search, for the crystal's doping limits, found this defect lower, with a formation energy at the valence-band top of 4.71 eV at a charge of −2, though perhaps on another site. So a stable charge or a level may be missing or wrong here."]}, "run_times": {"this_property": ["Our DFT code, r²SCAN single point, 2 runs (20 atoms): 63 s (18 k-points) and 72 s (84 k-points) on 4 vCPUs (Intel Xeon).", "Our DFT code, r²SCAN single point with band energies, 3 runs (20 atoms, 18 k-points): from 47 s (bands at 35 k-points) to 75 s (bands at 67 k-points) on 4 vCPUs (Intel Xeon), summing to 3.2 min.", "Our DFT code, r²SCAN single point with band energies (20 atoms, 48 k-points, bands at 4 k-points): 26 s on 16 vCPUs (Intel Xeon).", "Our DFT code, HSE06 single point with band energies (20 atoms, 15 k-points, bands at 3 k-points): 1.9 min on 32 vCPUs (Intel Xeon).", "Our DFT code, r²SCAN DFPT Γ-point phonons, permittivity and Born charges with their ground state (20 atoms, 36 k-points, 144-point k-mesh for the field's response in a reduced basis): 36 min on 16 vCPUs (Intel Xeon).", "Our DFT code, r²SCAN DFPT permittivity and Born charges with their ground state (20 atoms, 120 k-points, 384-point k-mesh for the field's response in a reduced basis): 20 min on 16 vCPUs (Intel Xeon).", "pydefect, finite-size charge corrections, 10 runs: 2 to 3 s each on 4 vCPUs, summing to 28 s.", "Its runs, timed or not, include those on the perfect crystal, and the semilocal search for the defect's structures."]}}